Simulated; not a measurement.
{"fragment": "NH2", "formula": "H2N", "covered_by": "PhEt*, 2 in the cell, or 1.1 a nm²", "abbreviations": {"PhEt": "ethylbenzene, C8H10"}, "face": "Mo(110)", "about": "Part of a network of reactions for the thermal atomic layer deposition of Mo on itself. The slab was cut from the crystal at rev-vdW-DF2's lattice (a = 3.149 Å), and is 6.7 Å thick, with its lowest 50% of atoms held. In rev-vdW-DF2's tests of this slab with Cl, CO and an adatom, a finer k-mesh than the energies' moved an energy of adsorption by up to 0.03 eV (1.5%), a wider cell (where the site was the same) by 0.02 eV (0.8%), and more held layers by 0.02 eV (0.9%), where the percentages are of those energies' mean size. ", "method": "Plane-wave PAW DFT in our DFT code. rev-vdW-DF2 made the structures and vibrations, from starts that learned potentials proposed, and r²SCAN+rVV10, optB88-vdW and RPBE are single points on those structures. optB88-vdW is close kin to rev-vdW-DF2, so their agreement shows little. RPBE has no dispersion, so it binds large fragments too weakly, to the slab and to each other. A star marks what is adsorbed. Energies are electronic, with no zero-point energy unless they say so. PET-MAD ran with D3 dispersion. The slab is Mo100, with its lowest 50 atoms held, in a cell of 1.75 nm² by 25 Å, with a dipole correction. Its k-mesh is 2×2 shifted for structures and 3×3 for energies, which are extrapolated from a Gaussian smearing of 0.2 eV. Each energy had a search for lower electronic states. rev-vdW-DF2's also tested for a magnet, and the other methods have spin only where it found one. In a bond or a structure the slab's atoms are marked (s) and the layer's (l), and z is from the slab's highest atom under the layer alone. Atoms count as bonded within 1.22 times the sum of their covalent radii plus 0.1 Å, and hollows of different stacking aren't told apart. Wavenumbers are with the slab held still, so by the reduced mass the stretch of a bond to one of its atoms is too low, by up to about half where that atom is much the lighter. The layer is held still too, so the stretch of a heavy atom's bond to one of its light atoms can be several times too low. The layer's copies are spectators, and whatever the equation names is added to them. Every structure has that same count, which stay whole on the slab but are arranged anew, and its energy is taken against the layer alone, as its own search arranged it, which needn't be the lowest way. What is added can squeeze the spectators into the rest of a small cell, which can cost more than on a wide face at this coverage. Only a metal atom that is added, bare or in a complex, may bond to spectators, and not if one of its ligands is their like. Any other bond to one counts as another species, and so as another step. Whether such a layer would form, or last at a process's temperature, isn't tested here.", "the_layer_alone_in_rev-vdW-DF2": {"copies_by_their_bonds": {"C to 1 Mo (×3); C to 2 Mo (×2); C to 3 Mo": 2}}, "known_errors": ["Against 9 binding energies of H, O and small molecules on Ru, Rh and Ir, derived from measurements, the mean absolute error was 0.33 eV (29% of the mean size) in rev-vdW-DF2, 0.49 (43%) in r²SCAN+rVV10, 0.33 (29%) in optB88-vdW and 0.29 (25%) in RPBE. In rev-vdW-DF2, all of them were too strong. RPBE's error is mostly that of NH₃ and two alkanes, which it binds too weakly or not at all. In rev-vdW-DF2, 7 differences between them of over 0.2 eV (0.61 on average) were 25% off, and 100% had the right sign. So rev-vdW-DF2 missed our pass mark (0.2 eV and 25%, with differences under 50% off and 85% right in sign). Trends between faces are barely tested. No measured case had a halogen, a precursor or a large ligand, or was on Mo or a compound.", "That check is of clean faces. Among spectators only two values were checked, water's binding among O on Ru and CO's barrier to burning among O on Rh (with 0.44 of a layer, against the measured 0.5), and the mean absolute error was 0.18 eV (20% of the mean size) in rev-vdW-DF2, 0.33 (37%) in r²SCAN+rVV10, 0.18 (21%) in optB88-vdW and 0.27 (30%) in RPBE. These are too few for a pass.", "A lower arrangement may exist. A fragment that is no step's reactant has seldom had such a start.", "Of 161 random states and tops on covered faces, a search twice as long from another seed found one lower by over 0.1 eV for 29 (18%), by 1.12 eV at most, and only a higher one for 25. It found one for 1 of the 2 that had none.", "In 14 random cases with no spin in the narrower cells, VASP's r²SCAN+rVV10 gave the saddles' heights over their two ends within 0.008 eV of this program's on average (1.0% of their mean size), and 0.04 eV at worst."], "search": "The learned potential PET-MAD relaxed 56 starts, and then 32 changes to the lowest. Some were set aside, as a spectator broke up (2 starts). Another learned potential relaxed the lowest again. DFT relaxed 4 of the proposed structures.", "reaction": "NH3(g) → NH2* + 0.5 H2(g)", "its_energy_eV": {"covered": {"rev-vdW-DF2": -1.2, "r²SCAN+rVV10": -1.26, "optB88-vdW": -1.2, "RPBE": -0.67, "range": "0.59 eV, 55% of their mean size (0.06 eV without RPBE)", "signs": "agree"}, "clean": {"rev-vdW-DF2": -1.24, "r²SCAN+rVV10": -1.3, "optB88-vdW": -1.27, "RPBE": -0.73}}, "rise_from_the_clean_face_eV": {"rev-vdW-DF2": 0.05, "r²SCAN+rVV10": 0.04, "optB88-vdW": 0.06, "RPBE": 0.07, "range": "0.03 eV, of values near zero (0.02 eV without RPBE)", "signs": "agree"}, "in_rev-vdW-DF2": {"bonded": "N to 2 Mo", "bonded_on_the_clean_face": "N to 2 Mo", "bonds_to_the_slab_Å": {"N1–Mo(s)": [2.17, 2.17]}, "own_bonds_Å": {"N1–H2": 1.02, "N1–H3": 1.02}, "bader_charge_e": -0.53, "bader_charges_e": {"N1": -1.21, "H2": 0.34, "H3": 0.34}, "work_function_eV": {"the_layer_alone": 3.9, "with_it": 3.8}, "wavenumbers_cm-1": "148 294 466 602 632 672 1486 3316 3399", "to_the_nearest_spectators_Å": ["H3–H(l) 3.17", "N1–H(l) 4.40"], "structure_Å": "N1 0.00 0.00 1.66; H2 0.05 -0.83 2.27; H3 -0.04 0.83 2.27; Mo(s) -1.36 0.05 -0.03; Mo(s) 1.36 -0.03 -0.03; H(l) -2.55 2.77 2.14; H(l) 4.37 -0.15 2.15"}, "notes": ["Some of the clean face's values are from a cell of another width."], "run_times": ["a search for a fragment's layers with the learned potential PET-MAD (226 atoms): 3,383 s on 16 vCPUs (AMD EPYC).", "anneals by molecular dynamics, and relaxations with a learned potential, and not DFT (136 atoms): 85 s on one shared H100.", "relaxations with a learned potential, and not DFT, 2 runs (136 to 139 atoms): 2 s each on one shared H100.", "rev-vdW-DF2 relaxation of a slab in our DFT code, 8 runs (136 to 139 atoms): 235 to 1,565 s each on 16 vCPUs (AMD EPYC, Intel Xeon).", "a run of our DFT code that needed more memory (136 atoms): 284 s on 16 vCPUs (AMD EPYC).", "rev-vdW-DF2 single point on a slab in our DFT code, with a search for lower electronic states (136 atoms): 433 s on 32 vCPUs (Intel Xeon).", "a search for a fragment's poses with the learned potential PET-MAD (103 atoms): 84 s on 16 vCPUs (AMD EPYC).", "a search for a fragment's poses among spectators with the learned potential PET-MAD (139 atoms): 530 s on 16 vCPUs (Intel Xeon).", "rev-vdW-DF2 single point on a slab in our DFT code, with a search for lower electronic states, 3 runs (136 to 139 atoms): 87 to 1,327 s each on 16 vCPUs (Intel Xeon).", "r²SCAN+rVV10 single point on a slab in our DFT code, with a search for lower electronic states, 2 runs (136 to 139 atoms): 434 to 457 s each on 16 vCPUs (AMD EPYC).", "optB88-vdW single point on a slab in our DFT code, with a search for lower electronic states, 2 runs (136 to 139 atoms): 116 to 118 s each on 16 vCPUs (AMD EPYC).", "RPBE single point on a slab in our DFT code, with a search for lower electronic states, 2 runs (136 to 139 atoms): 111 to 126 s each on 16 vCPUs (AMD EPYC).", "rev-vdW-DF2 force constants of an adsorbate by finite differences in our DFT code (139 atoms): 935 s on 16 vCPUs (AMD EPYC)."]}